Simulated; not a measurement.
{"formula": "MgAl2O4", "space_group": "Cmcm", "property": "point defect", "of": {"defect": "interstitial Al"}, "method": {"name": "DD-RSH-CAM supercell at one k-point, with the atoms held where r²SCAN left them after a search in PBEsol, and corrected for its size", "program": "VASP 6.6.1, with our DFT code for the band gap and the permittivities, and pydefect 0.10.1 for the correction", "known_error": "This sort of defect wasn't checked systematically, but donors' levels deeper than 0.1 eV were 0.4 eV from measured ones on average, and anion vacancies' 0.2 eV."}, "notes": ["Charges from +3 to +1 were calculated, in a supercell of 112 atoms whose images lie 10.7 Å apart. There, at one mean-value k-point, away from Γ, VASP relaxed eight defect structures with PBEsol, and then, with r²SCAN, the best at each charge that the defect held. A relaxation stops, often at its first step in the second functional, once it is predicted to gain under 4 meV more in the first or 8 meV in the second, and that gain is counted. One that runs out of steps may have up to 50 meV left. The size correction (after Kumagai and Oba) uses a static permittivity of 11.5 to 18.4 by axis.", "Only its likeliest places were calculated, so a lower one may have been missed. Only the nearest neighbours are listed, so longer bonds may be left out.", "In our tests on nine oxides of Zn, Cd or main-group metals, DD-RSH-CAM's gap was always wider than the measured one, by 0.7 eV on average. So this gap may be too wide, and levels may lie nearer one edge or both than is given.", "The remaining notes are on the crystal's structure and ground state.", "The gap in r²SCAN is typically 20 to 30% too narrow, by our tests."], "caution": "Some of these results are doubtful; see the notes after them.", "structure": {"cell": {"a": 2.775, "b": 9.17, "c": 9.372}, "sites": [["Mg", "4c", 0, 0.1113, 0.25], ["Al", "8f", 0, 0.3656, 0.0731], ["O", "4a", 0, 0, 0], ["O", "4c", 0, 0.4518, 0.25], ["O", "8f", 0, 0.2699, 0.6101]], "relaxed_in": "r²SCAN", "starting_structure": "a calculated one from the Open Quantum Materials Database"}, "values": {"host_band_gap_eV": 9.09, "stable_charges": null, "transition_levels": [{"charges": "+3/+1", "above_valence_band_eV": 6.09, "below_conduction_band_eV": 3.0}, {"charges": "+1/0", "above_valence_band_eV": null, "below_conduction_band_eV": null}]}, "ground_state": {"method": "r²SCAN", "program": "our DFT code", "energy_above_hull_meV_per_atom": 97, "magnetic_order": "none"}, "notes_on_the_results": {"notes": ["VASP then ran DD-RSH-CAM on three of the defect's structures and on the perfect cell, with the atoms held. Those are the states that were stable in r²SCAN or might become so, and the hybrid hasn't tested any other charge. The valence-band top is the perfect cell's highest level, moved by r²SCAN's step from its k-point to the true top, and the gap of 9.1 eV is DD-RSH-CAM's by our DFT code. DD-RSH-CAM's share of exact exchange falls from 100% at short range to 32% at long range, which is the inverse of the crystal's electronic permittivity, and is half way between at 0.3 Å.", "The study in r²SCAN has these doubts. No charge more negative than +1 was calculated. The defect may rearrange again to take more carriers, so which of those are stable isn't known. The hybrid ran only on its structures, so a level beside a charge of 0 isn't settled here either.", "As the Fermi level rises through the gap, the defect's charge seems to go from +3 to +1, then 0. (+3/+1) lies 6.09 eV above the valence-band top and 3.00 eV below the conduction-band bottom. It takes more than one electron at once (negative U), and there the charge +2 lies 0.22 eV higher. (+1/0) is shallow: no supercell had that charge, and a hydrogen-like model with a calculated band mass of 0.38 free-electron masses binds it by roughly 0.027 eV. No negative state was found to be stable in the gap.", "Counting from the valence-band top, the study from r²SCAN's energies, in HSE06's gap of 7.1 eV, has (+3/+1) at 5.00 eV; (+1/0) shallow, about 0.027 eV from the conduction-band bottom by a hydrogen-like model. That puts (+3/+1) 2.12 eV below HSE06's conduction-band bottom. Not all of that study's levels are settled.", "At a charge of +3, it has 4 O at 1.67 to 1.69 Å. At a charge of +1, it has 4 O at 1.75 to 1.85 Å.", "No run was made at a charge of 0, so a deeper state there isn't ruled out. No run was made at a negative charge, since the search stops where PBEsol shows no level of the defect's own for more electrons, so such a state isn't ruled out. No search was made for a distortion that traps its electron on the host's atoms, and one so light is taken to stay free.", "The remaining notes are on the crystal's structure and ground state.", "The crystal lies 97 meV per atom above another structure of this formula, a measured one (COD 9005807) in space group Fd-3m."]}, "run_times": {"this_property": ["Our DFT code, r²SCAN DFPT permittivity and Born charges with their ground state (14 atoms, 80 k-points, further k-points of its own for the field's response): 6 s on 16 vCPUs (AMD EPYC).", "Our DFT code, RPA@r²SCAN dielectric matrix at one q-point with its ground state (14 atoms, 5 k-points, 1,071 empty bands, 150 eV screening cutoff): 10 s on 16 vCPUs (AMD EPYC).", "Our DFT code, DD-RSH-CAM single point (14 atoms, 40 k-points): 15 s on 16 vCPUs (AMD EPYC).", "Our DFT code, DD-RSH-CAM's screened stand-in single point with band energies (14 atoms, 40 k-points, bands at 3 k-points): 24 s on 16 vCPUs (AMD EPYC).", "Our DFT code, r²SCAN single point (14 atoms, 80 k-points): 6 s on 4 vCPUs (AMD EPYC).", "Our DFT code, HSE06 single point with band energies (14 atoms, 40 k-points, bands at 3 k-points): 22 s on 16 vCPUs (AMD EPYC).", "Our DFT code, r²SCAN single point with band energies (14 atoms, 225 k-points, bands at 4 k-points): 14 s on 4 vCPUs (Intel Xeon).", "Our DFT code, r²SCAN DFPT Γ-point phonons, permittivity and Born charges with their ground state (14 atoms, 80 k-points, further k-points of its own for the field's response): 14 s on 16 vCPUs (AMD EPYC).", "pydefect, finite-size charge corrections, 14 runs: 2 to 3 s each on 4 vCPUs, summing to 32 s.", "Its runs, timed or not, include those on the perfect crystal, and the semilocal search for the defect's structures."]}}